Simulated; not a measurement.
{"formula": "Ca2MgSi2O7", "space_group": "P-42_1m", "property": "relaxed structure and ground state", "method": {"name": "optB88-vdW", "program": "VASP 6.6.1", "in_general": "The crystal is relaxed with density functional theory in VASP, a plane-wave PAW code, using optB88-vdW, a nonlocal van der Waals functional, with spin. DFT starts from a learned potential's guess (PET-MAD or PET-OMat) where that lies near the starting structure, and from the starting structure too where the guess goes far. A few collinear magnetic orders are tried wherever a moment survives, and the relaxation keeps the starting symmetry unless such an order lowers it. All this is at 0 K, for perfectly ordered crystals, without zero-point energy, spin–orbit coupling or a Hubbard U. VASP gives the energies, forces and stresses, and our own optimiser moves the atoms and the cell, with the stress corrected for the finite cutoff."}, "values": {"volume_Å3_per_atom": 12.83, "density_g_per_cm3": 2.94, "formation_energy_eV_per_atom": -3.214, "band_gap_eV": 4.6, "least_direct_gap_eV": 5.05, "magnetic_order": "none"}, "structure": {"cell": {"a": 7.845, "c": 5.002}, "sites": [["Ca", "4e", 0.168, 0.668, 0.4957], ["Mg", "2a", 0, 0, 0], ["Si", "4e", 0.3586, 0.8586, 0.0689], ["O", "2c", 0, 0.5, 0.8115], ["O", "4e", 0.3582, 0.8582, 0.7465], ["O", "8f", 0.0821, 0.1838, 0.7791]], "relaxed_in": "optB88-vdW", "starting_structure": "a calculated one from the Materials Project", "before_relaxation": {"space_group": "P-42_1m", "cell": {"a": 7.908, "c": 5.053}, "sites": [["Ca", "4e", 0.1699, 0.6699, 0.4973], ["Mg", "2a", 0, 0, 0], ["Si", "4e", 0.3591, 0.8591, 0.0693], ["O", "2c", 0, 0.5, 0.8135], ["O", "4e", 0.3573, 0.8573, 0.7495], ["O", "8f", 0.082, 0.1848, 0.7809]]}}, "notes_on_the_results": {"notes": ["Relaxed Ca₂MgSi₂O₇: space group P-42_1m, 24 atoms in the primitive cell, 12.83 Å³ per atom, 2.94 g/cm³", "Neighbours: Ca has 8 O at 2.40 to 2.72 Å. Mg has 4 O at 1.93 Å [MgO₄ tetrahedron]. Si has 4 O (1 at 1.61, 2 at 1.64 and 1 at 1.68 Å) [SiO₄ tetrahedron, angles 102 to 118°]. O1 has 2 Si at 1.68 Å (138° apart) and 2 Ca at 2.44 Å. O2 has 1 Si at 1.61 Å and 3 Ca (1 at 2.45 and 2 at 2.72 Å). O3 has 1 Si at 1.64 Å, 1 Mg at 1.93 Å and 2 Ca at 2.40 and 2.69 Å. The shortest Ca–Si distance is 3.01 Å, Mg–Si 3.04 Å, Si–Si 3.14 Å, Ca–Ca 3.73 Å and Ca–Mg 3.83 Å.", "Formation energy: −3.214 eV per atom, from fcc Ca (space group Fm-3m), hcp Mg (space group P6_3/mmc), Si (space group Fd-3m) and O₂ molecules.", "Magnetism: no moments survive from a start with parallel spins.", "Band gap (optB88-vdW): 4.60 eV, indirect, from Z to Γ. The least direct gap is 5.05 eV, at Γ."]}, "run_times": {"this_calculation": ["The learned potential PET-MAD, first guess at the structure, which DFT may not use (24 atoms): 12 s on 4 vCPUs (Intel Xeon).", "VASP, optB88-vdW single point, 2 runs (24 atoms): 70 s (16 k-points, spin-polarised, light settings) and 71 s (72 k-points) on 32 vCPUs (Intel Xeon).", "The learned potential PET-OMat, finite-difference Hessian to precondition DFT's relaxation (24 atoms): 17 s on 4 vCPUs (Intel Xeon).", "VASP, optB88-vdW relaxation (24 atoms, 16 k-points, 3 steps): 2.5 min on 32 vCPUs (Intel Xeon).", "VASP, optB88-vdW single point with band energies (24 atoms, 45 k-points, bands at 51 k-points): 2.5 min on 32 vCPUs (Intel Xeon).", "Together these used 3.9 vCPU-hours."]}}